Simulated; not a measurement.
{"formula": "BiAsO4", "space_group": "Pmn2_1", "property": "band gap under pressure", "method": {"name": "r²SCAN, from cells of slightly less and more volume with the shape and atoms relaxed, at 0 K", "program": "dft", "known_error": "In our tests of r²SCAN on nine mostly stiff crystals without moments, the gap's dE/d ln V was on average 1.0 eV from the measured one and its dE/dP 7 meV per GPa, though a soft crystal's error per GPa can be many times that."}, "notes": ["The slopes leave out spin–orbit coupling, which can change them.", "The remaining notes are on the crystal's structure and ground state.", "With spin–orbit coupling a gap in r²SCAN is usually too narrow, so it needn't be nearer the real one than the gap without."], "caution": "Some of these results are doubtful; see the notes after them.", "values": {"gap_slope_with_pressure_meV_per_GPa": 9.0, "gap_slope_with_log_volume_eV": -0.45, "least_direct_gap_slope_with_log_volume_eV": -0.97, "hydrostatic_bulk_modulus_GPa": 50.5}, "structure": {"cell": {"a": 7.094, "b": 5.035, "c": 4.904}, "sites": [["Bi", "2a", 0, 0.1026, 0], ["As", "2a", 0, 0.6634, 0.4612], ["O", "2a", 0, 0.3377, 0.4009], ["O", "2a", 0, 0.6912, 0.8032], ["O", "4b", 0.1818, 0.8339, 0.3124]], "relaxed_in": "r²SCAN", "starting_structure": "a calculated one from the Alexandria database"}, "ground_state": {"method": "r²SCAN", "program": "dft", "energy_above_hull_meV_per_atom": 37, "band_gap_eV": 3.7, "band_gap_with_spin_orbit_eV": 2.84, "magnetic_order": "none"}, "notes_on_the_results": {"notes": ["With 2% less and more volume (steps of 0.02 in ln V), and the shape and atoms relaxed, the pressure changes by +1.09 and −0.93 GPa, which is a bulk modulus of 50.5 GPa. Each 1% of volume changes a by 0.23%, b by 0.46% and c by 0.31%.", "The r²SCAN gap changes by +9 meV when squeezed and by −9 meV when stretched, so dE/d ln V is −0.45 eV and dE/dP is 9.0 meV per GPa.", "The least direct gap changes by +22 meV when squeezed and by −17 meV when stretched, so its dE/d ln V is −0.97 eV and its dE/dP is 19.3 meV per GPa.", "Its elastic constants didn't settle whether the structure is mechanically stable, and these results are for it with its symmetry kept.", "A slope of under 1 eV in the volume is within the method's error, so even its sign is unsure.", "The remaining notes are on the crystal's structure and ground state.", "The crystal lies 37 meV per atom above another structure of this formula, a measured one (COD 9011234) in space group P2_1/c.", "Without spin–orbit coupling, a wide gap in r²SCAN of an oxide of Bi is typically within about 10% of the measured edge of absorption."]}, "run_times": {"this_property": ["r²SCAN relaxation in a fixed cell, 6 runs (12 atoms, 216 k-points): from 15 s (2 steps) to 37 s (6 steps) on 16 vCPUs (Intel Xeon), summing to 2.5 min.", "r²SCAN single point with band energies, 3 runs (12 atoms, 72 k-points): from 26 s (bands at 57 k-points) to 27 s (bands at 45 k-points) on 4 vCPUs (Intel Xeon), summing to 80 s.", "Together these used 45 vCPU-minutes."]}}